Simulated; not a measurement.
{"material": "amorphous Zr₀.₇Y₀.₃O₁.₈₅ on Ge", "family": "amorphous insulators on silicon, germanium and other cubic channels", "design": {"channel": "Ge", "host": "Zr", "guest": "Y", "share": 0.3, "nitrogen": 0}, "what": "one periodic stack of amorphous Zr₀.₇Y₀.₃O₁.₈₅ and Ge(001), with two interfaces", "formula": "Y12Zr28Ge88O90", "method": "A stack is periodic, with two abrupt interfaces on Ge(001), and has no native oxide, interlayer, hydrogen or fixed charge. The insulator has just enough extra anions to take the electrons of the faces' cut bonds. The insulator was melted and quenched between the faces by the learned potential PET-MAD, with every mass set to 25 u, under restraints that keep the channel whole, its back bonds free of anions, the anions apart and the film unpolarised. Then r²SCAN relaxed it for up to about eight steps at one k-point, with the channel's inner planes held, and lined up the two sides by the potentials at their atoms. The insulator's edges are medians over 6 cells of the glass alone, which PET-MAD quenched and r²SCAN relaxed. They are from PBE0 with 1/ε∞ of exact exchange, in one snapshot of PET-MAD's zero-point and 300 K vibrations. The channel's edges are HSE06's at r²SCAN's lattice, with the valence edge raised as spin–orbit coupling raises r²SCAN's. The code is our DFT code, but for the channel's lattice and spin–orbit shift and the glass's ε∞, which are VASP's.", "check_against_measurements": {"summary": "This method failed its check, against internal photoemission from one group on 12 channels and photoemission from seven groups on silicon. Between channels, a change in the insulator's conduction edge over the channel's valence edge was 0.68 eV off (root mean square), where 0.5 was allowed and predicting no change gives 0.70. A change of insulator was 0.69 eV off for electrons, against 0.64, and 0.87 for holes, against 0.92. Without silica, both were about twice as far off as predicting no change. Against internal photoemission, the conduction edges of insulators other than silica lay 0.5 eV too low on silicon, on average, and 0.5 eV too high on germanium. Barriers for holes were 0.7 eV too high on average, and Al₂O₃'s and HfO₂'s on silicon 0.9 to 2.3 eV too high. Nine of the alloy channels weren't compared, SiGe among them. The channel's gap, which the barrier for electrons subtracts, is unchecked, as are the density, the permittivity and the bonds.", "properties": {}}, "caveats": ["The potential feels no long-range field, and it sets where the ions near the interface end up, and so the interface's dipole. Melting eight pairs again in r²SCAN moved their mean barriers by up to 0.7 eV, and the standard errors leave that out.", "A stack has a gap if r²SCAN gives it over 0.3 eV at its one k-point. The others are averaged in, and the mean is unsound if they are the majority.", "By our own rule, a cell is partly crystallised if its cations' strongest Bragg peak is over half a perfect crystal's. Glassy ones have 0.15 to 0.4 of it, and some lie between.", "The hybrid's gaps of these glasses can miss those of real films by about 2 eV either way. Silica's is 9.9 eV against a measured 8.9 (Afanas'ev and Stesmans, 2000)."], "this_stack": {"electron_barrier_ev": 2.573, "hole_barrier_ev": 2.586, "r2scan_gap_at_one_k_point_ev": 0.502}, "mean_of_all_stacks": {"electron_barrier_ev": 2.369, "hole_barrier_ev": 2.79, "percent_with_a_gap": 100.0}, "partly_crystallised": false, "strongest_bragg_peak_of_the_cations": 0.334, "mean_atom_of_the_channel_faces": {"bonds_to_insulator_anions": 2.062, "bonds_to_insulator_cations": 0.0, "bonds_along_the_face": 0.0, "share_with_under_four_bonds": 0.062}, "largest_force_left_ev_angstrom": 0.085, "quench_ps": 13.8, "structure_from_learned_potential": {"lattice_angstrom": [[11.361, 0.0, 0.0], [0.0, 11.361, 0.0], [0.0, 0.0, 31.101]], "sites_fractional": [["Ge", 0.9921, 0.9856, 0.4463], ["Ge", 0.2726, 0.2797, 0.4564], ["Ge", 0.9826, 0.4911, 0.4709], ["Ge", 0.242, 0.777, 0.4782], ["Ge", 0.4706, 0.973, 0.4597], ["Ge", 0.7643, 0.2707, 0.4534], ["Ge", 0.4835, 0.4892, 0.4628], ["Ge", 0.7777, 0.7701, 0.452], ["Ge", 0.1171, 0.3877, 0.4151], ["Ge", 0.3749, 0.1255, 0.4135], ["Ge", 0.1385, 0.861, 0.4104], ["Ge", 0.3659, 0.6358, 0.4182], ["Ge", 0.6185, 0.3821, 0.4115], ["Ge", 0.874, 0.13, 0.4077], ["Ge", 0.621, 0.8747, 0.4118], ["Ge", 0.8852, 0.6143, 0.4124], ["Ge", 0.0062, 0.2548, 0.3659], ["Ge", 0.2526, 0.0006, 0.3665], ["Ge", 0.0013, 0.7459, 0.3659], ["Ge", 0.2517, 0.5048, 0.3684], ["Ge", 0.5004, 0.2482, 0.3666], ["Ge", 0.745, 0.0008, 0.3656], ["Ge", 0.4976, 0.7445, 0.3673], ["Ge", 0.7493, 0.5015, 0.3662], ["Ge", 0.125, 0.125, 0.3196], ["Ge", 0.375, 0.375, 0.3196], ["Ge", 0.125, 0.625, 0.3196], ["Ge", 0.375, 0.875, 0.3196], ["Ge", 0.625, 0.125, 0.3196], ["Ge", 0.875, 0.375, 0.3196], ["Ge", 0.625, 0.625, 0.3196], ["Ge", 0.875, 0.875, 0.3196], ["Ge", 0.0, 0.0, 0.274], ["Ge", 0.25, 0.25, 0.274], ["Ge", 0.0, 0.5, 0.274], ["Ge", 0.25, 0.75, 0.274], ["Ge", 0.5, 0.0, 0.274], ["Ge", 0.75, 0.25, 0.274], ["Ge", 0.5, 0.5, 0.274], ["Ge", 0.75, 0.75, 0.274], ["Ge", 0.125, 0.375, 0.2283], ["Ge", 0.375, 0.125, 0.2283], ["Ge", 0.125, 0.875, 0.2283], ["Ge", 0.375, 0.625, 0.2283], ["Ge", 0.625, 0.375, 0.2283], ["Ge", 0.875, 0.125, 0.2283], ["Ge", 0.625, 0.875, 0.2283], ["Ge", 0.875, 0.625, 0.2283], ["Ge", 0.0, 0.25, 0.1826], ["Ge", 0.25, 0.0, 0.1826], ["Ge", 0.0, 0.75, 0.1826], ["Ge", 0.25, 0.5, 0.1826], ["Ge", 0.5, 0.25, 0.1826], ["Ge", 0.75, 0.0, 0.1826], ["Ge", 0.5, 0.75, 0.1826], ["Ge", 0.75, 0.5, 0.1826], ["Ge", 0.125, 0.125, 0.137], ["Ge", 0.375, 0.375, 0.137], ["Ge", 0.125, 0.625, 0.137], ["Ge", 0.375, 0.875, 0.137], ["Ge", 0.625, 0.125, 0.137], ["Ge", 0.875, 0.375, 0.137], ["Ge", 0.625, 0.625, 0.137], ["Ge", 0.875, 0.875, 0.137], ["Ge", 0.0032, 0.9996, 0.0924], ["Ge", 0.2469, 0.2531, 0.0899], ["Ge", 0.0027, 0.4982, 0.086], ["Ge", 0.2503, 0.7511, 0.0907], ["Ge", 0.5044, 0.9969, 0.0889], ["Ge", 0.749, 0.2524, 0.0898], ["Ge", 0.5048, 0.4976, 0.0904], ["Ge", 0.751, 0.7507, 0.0893], ["Ge", 0.1287, 0.3711, 0.0367], ["Ge", 0.3783, 0.1296, 0.0468], ["Ge", 0.1415, 0.8925, 0.047], ["Ge", 0.3758, 0.6222, 0.0465], ["Ge", 0.6381, 0.385, 0.0417], ["Ge", 0.8803, 0.1273, 0.0481], ["Ge", 0.6315, 0.8744, 0.0396], ["Ge", 0.8809, 0.6349, 0.0412], ["Ge", 0.0044, 0.2281, 0.9944], ["Ge", 0.2413, 0.0442, 0.9915], ["Ge", 0.01, 0.7762, 0.0011], ["Ge", 0.2757, 0.49, 0.9934], ["Ge", 0.4853, 0.2771, 0.002], ["Ge", 0.7859, 0.987, 0.9993], ["Ge", 0.5116, 0.727, 0.9973], ["Ge", 0.7421, 0.5322, 0.9926], ["O", 0.7175, 0.2113, 0.5034], ["Y", 0.4728, 0.5483, 0.9173], ["Zr", 0.136, 0.4365, 0.6274], ["O", 0.9708, 0.141, 0.8017], ["O", 0.8632, 0.5498, 0.7536], ["O", 0.6004, 0.2195, 0.6805], ["O", 0.1301, 0.0354, 0.6547], ["O", 0.0068, 0.4093, 0.8662], ["O", 0.1234, 0.8203, 0.5155], ["O", 0.9167, 0.8848, 0.8818], ["O", 0.6288, 0.9809, 0.6043], ["O", 0.5105, 0.167, 0.872], ["O", 0.4274, 0.3888, 0.8713], ["O", 0.9654, 0.2696, 0.5486], ["O", 0.9301, 0.2831, 0.9493], ["O", 0.4246, 0.9755, 0.6753], ["O", 0.7399, 0.0674, 0.9547], ["O", 0.3803, 0.3277, 0.7471], ["Y", 0.7041, 0.6396, 0.7942], ["O", 0.3884, 0.3702, 0.4762], ["Zr", 0.6594, 0.1663, 0.909], ["O", 0.6993, 0.9573, 0.6855], ["O", 0.3561, 0.8857, 0.4815], ["O", 0.3339, 0.8418, 0.7838], ["Zr", 0.6914, 0.1102, 0.6481], ["O", 0.8519, 0.3872, 0.4787], ["Y", 0.4039, 0.6562, 0.6463], ["Zr", 0.8685, 0.0366, 0.8479], ["Y", 0.0449, 0.9531, 0.9273], ["O", 0.7133, 0.7245, 0.4999], ["O", 0.8749, 0.0958, 0.644], ["O", 0.0666, 0.7785, 0.6928], ["Zr", 0.0773, 0.0721, 0.7506], ["Zr", 0.9395, 0.4043, 0.7117], ["Y", 0.3635, 0.2416, 0.8076], ["O", 0.5429, 0.0216, 0.5058], ["O", 0.0933, 0.6193, 0.8496], ["Zr", 0.097, 0.17, 0.5457], ["O", 0.8836, 0.9049, 0.8025], ["O", 0.2862, 0.6192, 0.7749], ["O", 0.4242, 0.508, 0.6968], ["Zr", 0.9651, 0.5289, 0.8135], ["O", 0.6889, 0.0232, 0.867], ["O", 0.8161, 0.5074, 0.9443], ["O", 0.3154, 0.7645, 0.7002], ["Zr", 0.781, 0.9478, 0.7487], ["O", 0.609, 0.4764, 0.7796], ["O", 0.2694, 0.5415, 0.6118], ["Zr", 0.4023, 0.7052, 0.8187], ["O", 0.1525, 0.8578, 0.8766], ["O", 0.254, 0.932, 0.9512], ["O", 0.218, 0.2218, 0.5044], ["O", 0.56, 0.5207, 0.5109], ["Zr", 0.1841, 0.784, 0.7473], ["O", 0.9711, 0.3526, 0.6479], ["Y", 0.567, 0.3569, 0.726], ["O", 0.8084, 0.2161, 0.869], ["O", 0.6088, 0.6109, 0.9739], ["Zr", 0.0273, 0.182, 0.6483], ["O", 0.4337, 0.7376, 0.9474], ["Zr", 0.2064, 0.4844, 0.8702], ["Zr", 0.8897, 0.6384, 0.6119], ["Y", 0.4848, 0.8599, 0.7295], ["O", 0.7606, 0.7463, 0.5861], ["O", 0.2101, 0.333, 0.903], ["O", 0.011, 0.0942, 0.8838], ["Zr", 0.6722, 0.0648, 0.5455], ["O", 0.0842, 0.0921, 0.9809], ["O", 0.0369, 0.0257, 0.5801], ["Zr", 0.2923, 0.4749, 0.7351], ["O", 0.5663, 0.584, 0.8561], ["O", 0.3727, 0.8432, 0.8649], ["O", 0.775, 0.5232, 0.576], ["O", 0.2797, 0.7974, 0.6153], ["Zr", 0.2724, 0.9674, 0.8293], ["O", 0.4158, 0.0541, 0.802], ["Zr", 0.272, 0.9201, 0.6636], ["O", 0.0412, 0.2155, 0.7119], ["Zr", 0.5978, 0.4102, 0.8407], ["O", 0.2008, 0.1353, 0.7932], ["O", 0.7574, 0.0972, 0.7884], ["O", 0.9912, 0.3793, 0.7755], ["O", 0.0394, 0.5494, 0.5916], ["O", 0.2778, 0.6563, 0.5104], ["O", 0.8991, 0.868, 0.47], ["Y", 0.1017, 0.2283, 0.8482], ["O", 0.5797, 0.2569, 0.7973], ["Y", 0.7971, 0.339, 0.5518], ["O", 0.0921, 0.7563, 0.9529], ["O", 0.774, 0.7687, 0.7451], ["Y", 0.1803, 0.6872, 0.5709], ["O", 0.0341, 0.0456, 0.4971], ["O", 0.2032, 0.9571, 0.7263], ["O", 0.6093, 0.9446, 0.7717], ["Zr", 0.974, 0.905, 0.5394], ["O", 0.4023, 0.3982, 0.9733], ["O", 0.5241, 0.2097, 0.953], ["Zr", 0.6621, 0.8216, 0.6359], ["O", 0.3294, 0.6225, 0.8738], ["O", 0.7893, 0.3282, 0.7247], ["Y", 0.9741, 0.9131, 0.6503], ["Zr", 0.0024, 0.792, 0.8362], ["O", 0.8108, 0.9717, 0.5399], ["O", 0.037, 0.6902, 0.7714], ["Zr", 0.6486, 0.6362, 0.5501], ["Zr", 0.3619, 0.2337, 0.9109], ["O", 0.9964, 0.7827, 0.5906], ["O", 0.1525, 0.458, 0.694], ["O", 0.5356, 0.7205, 0.7809], ["O", 0.1164, 0.9042, 0.7978], ["O", 0.2244, 0.3913, 0.8168], ["Zr", 0.2671, 0.7716, 0.9178], ["O", 0.9037, 0.8891, 0.9796], ["O", 0.8367, 0.7715, 0.6596], ["O", 0.292, 0.1721, 0.9639], ["O", 0.1521, 0.2626, 0.6051], ["O", 0.542, 0.6979, 0.5955], ["Zr", 0.9162, 0.6941, 0.718], ["Zr", 0.5891, 0.074, 0.8154], ["O", 0.8669, 0.6678, 0.833], ["O", 0.914, 0.5616, 0.6724], ["O", 0.6637, 0.3569, 0.9025], ["O", 0.7912, 0.4392, 0.8353], ["O", 0.5593, 0.7473, 0.6784], ["O", 0.2752, 0.126, 0.8695], ["Zr", 0.8524, 0.3788, 0.9012], ["Y", 0.8259, 0.2763, 0.7916], ["O", 0.7008, 0.2016, 0.5885], ["O", 0.2609, 0.5638, 0.9431], ["O", 0.9408, 0.9792, 0.72]]}, "structure_after_r2scan": {"lattice_angstrom": [[11.361, 0.0, 0.0], [0.0, 11.361, 0.0], [0.0, 0.0, 31.101]], "sites_fractional": [["Ge", 0.9849, 0.9904, 0.4483], ["Ge", 0.2708, 0.2812, 0.4551], ["Ge", 0.9769, 0.4909, 0.4725], ["Ge", 0.2268, 0.7965, 0.4809], ["Ge", 0.4686, 0.9774, 0.4597], ["Ge", 0.759, 0.2732, 0.4548], ["Ge", 0.4841, 0.4866, 0.4631], ["Ge", 0.7759, 0.7756, 0.4539], ["Ge", 0.1137, 0.388, 0.4162], ["Ge", 0.3726, 0.1272, 0.4134], ["Ge", 0.1332, 0.8666, 0.4113], ["Ge", 0.377, 0.6253, 0.4139], ["Ge", 0.618, 0.3825, 0.4097], ["Ge", 0.8699, 0.1336, 0.4077], ["Ge", 0.6213, 0.8801, 0.4132], ["Ge", 0.883, 0.6197, 0.4145], ["Ge", 0.0063, 0.2559, 0.366], ["Ge", 0.2518, 0.0011, 0.3664], ["Ge", 0.9995, 0.746, 0.3664], ["Ge", 0.2472, 0.502, 0.368], ["Ge", 0.4985, 0.248, 0.3661], ["Ge", 0.7447, 0.0016, 0.3654], ["Ge", 0.5006, 0.7494, 0.3671], ["Ge", 0.7517, 0.5057, 0.3665], ["Ge", 0.125, 0.125, 0.3196], ["Ge", 0.375, 0.375, 0.3196], ["Ge", 0.125, 0.625, 0.3196], ["Ge", 0.375, 0.875, 0.3196], ["Ge", 0.625, 0.125, 0.3196], ["Ge", 0.875, 0.375, 0.3196], ["Ge", 0.625, 0.625, 0.3196], ["Ge", 0.875, 0.875, 0.3196], ["Ge", 0.0, 0.0, 0.274], ["Ge", 0.25, 0.25, 0.274], ["Ge", 0.0, 0.5, 0.274], ["Ge", 0.25, 0.75, 0.274], ["Ge", 0.5, 0.0, 0.274], ["Ge", 0.75, 0.25, 0.274], ["Ge", 0.5, 0.5, 0.274], ["Ge", 0.75, 0.75, 0.274], ["Ge", 0.125, 0.375, 0.2283], ["Ge", 0.375, 0.125, 0.2283], ["Ge", 0.125, 0.875, 0.2283], ["Ge", 0.375, 0.625, 0.2283], ["Ge", 0.625, 0.375, 0.2283], ["Ge", 0.875, 0.125, 0.2283], ["Ge", 0.625, 0.875, 0.2283], ["Ge", 0.875, 0.625, 0.2283], ["Ge", 0.0, 0.25, 0.1826], ["Ge", 0.25, 0.0, 0.1826], ["Ge", 0.0, 0.75, 0.1826], ["Ge", 0.25, 0.5, 0.1826], ["Ge", 0.5, 0.25, 0.1826], ["Ge", 0.75, 0.0, 0.1826], ["Ge", 0.5, 0.75, 0.1826], ["Ge", 0.75, 0.5, 0.1826], ["Ge", 0.125, 0.125, 0.137], ["Ge", 0.375, 0.375, 0.137], ["Ge", 0.125, 0.625, 0.137], ["Ge", 0.375, 0.875, 0.137], ["Ge", 0.625, 0.125, 0.137], ["Ge", 0.875, 0.375, 0.137], ["Ge", 0.625, 0.625, 0.137], ["Ge", 0.875, 0.875, 0.137], ["Ge", 0.0021, 0.9994, 0.0931], ["Ge", 0.2477, 0.2501, 0.0907], ["Ge", 0.0014, 0.496, 0.0871], ["Ge", 0.2495, 0.7508, 0.0915], ["Ge", 0.5035, 0.9963, 0.09], ["Ge", 0.7482, 0.2512, 0.0909], ["Ge", 0.504, 0.4965, 0.0911], ["Ge", 0.7501, 0.7489, 0.0898], ["Ge", 0.1225, 0.3629, 0.038], ["Ge", 0.372, 0.1207, 0.0474], ["Ge", 0.1355, 0.8875, 0.0474], ["Ge", 0.37, 0.6167, 0.0477], ["Ge", 0.6315, 0.3772, 0.0423], ["Ge", 0.8747, 0.1227, 0.0488], ["Ge", 0.6252, 0.8684, 0.0403], ["Ge", 0.8749, 0.6273, 0.042], ["Ge", 0.9981, 0.2201, 0.9951], ["Ge", 0.2323, 0.0338, 0.9936], ["Ge", 0.0022, 0.7698, 0.0038], ["Ge", 0.2694, 0.4811, 0.9966], ["Ge", 0.4776, 0.268, 0.0041], ["Ge", 0.7794, 0.9804, 0.0016], ["Ge", 0.5044, 0.7175, 0.9989], ["Ge", 0.7333, 0.5239, 0.9947], ["O", 0.7109, 0.2161, 0.5049], ["Y", 0.4603, 0.5363, 0.9199], ["Zr", 0.1203, 0.4389, 0.627], ["O", 0.9569, 0.1324, 0.8032], ["O", 0.8459, 0.535, 0.7543], ["O", 0.5845, 0.2134, 0.6818], ["O", 0.111, 0.0185, 0.6557], ["O", 0.995, 0.3986, 0.8677], ["O", 0.1254, 0.8471, 0.522], ["O", 0.904, 0.8734, 0.8846], ["O", 0.618, 0.9864, 0.606], ["O", 0.4985, 0.153, 0.8745], ["O", 0.4172, 0.3759, 0.8751], ["O", 0.9649, 0.2968, 0.5462], ["O", 0.9234, 0.2742, 0.9501], ["O", 0.4037, 0.9629, 0.6791], ["O", 0.7351, 0.0586, 0.9562], ["O", 0.363, 0.3238, 0.7482], ["Y", 0.6887, 0.6258, 0.7958], ["O", 0.3848, 0.373, 0.4757], ["Zr", 0.6484, 0.1541, 0.9111], ["O", 0.6997, 0.9543, 0.685], ["O", 0.3617, 0.8764, 0.4791], ["O", 0.3158, 0.8286, 0.7863], ["Zr", 0.6849, 0.1124, 0.6496], ["O", 0.8403, 0.3939, 0.4784], ["Y", 0.3914, 0.6513, 0.6462], ["Zr", 0.8547, 0.0255, 0.8499], ["Y", 0.0346, 0.9431, 0.9294], ["O", 0.7076, 0.7277, 0.5008], ["O", 0.8678, 0.0962, 0.6464], ["O", 0.0458, 0.7709, 0.6957], ["Zr", 0.0625, 0.0675, 0.7514], ["Zr", 0.9288, 0.3914, 0.7115], ["Y", 0.3463, 0.2294, 0.8076], ["O", 0.5359, 0.0251, 0.5069], ["O", 0.0772, 0.6083, 0.8515], ["Zr", 0.0919, 0.1899, 0.5438], ["O", 0.8655, 0.8918, 0.8053], ["O", 0.2725, 0.6064, 0.777], ["O", 0.4162, 0.5013, 0.6967], ["Zr", 0.9517, 0.5174, 0.8143], ["O", 0.676, 0.0108, 0.8688], ["O", 0.8039, 0.4954, 0.9461], ["O", 0.2953, 0.7494, 0.702], ["Zr", 0.764, 0.9354, 0.7521], ["O", 0.5971, 0.4614, 0.7814], ["O", 0.255, 0.5417, 0.6108], ["Zr", 0.3861, 0.6922, 0.8214], ["O", 0.1398, 0.8461, 0.879], ["O", 0.2444, 0.9221, 0.9526], ["O", 0.2211, 0.2226, 0.5037], ["O", 0.5566, 0.5211, 0.5111], ["Zr", 0.1648, 0.7721, 0.7499], ["O", 0.9624, 0.3441, 0.6472], ["Y", 0.548, 0.3511, 0.7266], ["O", 0.7963, 0.2041, 0.8712], ["O", 0.5999, 0.6015, 0.976], ["Zr", 0.0252, 0.1741, 0.6449], ["O", 0.4245, 0.7276, 0.9495], ["Zr", 0.1895, 0.4722, 0.874], ["Zr", 0.876, 0.6423, 0.6129], ["Y", 0.4623, 0.8473, 0.733], ["O", 0.746, 0.7523, 0.5877], ["O", 0.1969, 0.3216, 0.9071], ["O", 0.9984, 0.081, 0.8851], ["Zr", 0.6624, 0.0705, 0.5475], ["O", 0.0757, 0.0842, 0.9819], ["O", 0.0275, 0.0554, 0.5809], ["Zr", 0.281, 0.4719, 0.7337], ["O", 0.5514, 0.569, 0.8577], ["O", 0.3588, 0.8311, 0.8671], ["O", 0.7624, 0.5278, 0.5776], ["O", 0.269, 0.7904, 0.6164], ["Zr", 0.2548, 0.9549, 0.8315], ["O", 0.4003, 0.0403, 0.8048], ["Zr", 0.2519, 0.9067, 0.6661], ["O", 0.0372, 0.2056, 0.7103], ["Zr", 0.5837, 0.3966, 0.8431], ["O", 0.1857, 0.1204, 0.7957], ["O", 0.7422, 0.0865, 0.791], ["O", 0.9787, 0.368, 0.7757], ["O", 0.0257, 0.5579, 0.5924], ["O", 0.251, 0.6619, 0.5057], ["O", 0.8974, 0.8721, 0.4734], ["Y", 0.0888, 0.2172, 0.8513], ["O", 0.5589, 0.2442, 0.7991], ["Y", 0.7896, 0.3451, 0.5531], ["O", 0.0821, 0.7462, 0.9554], ["O", 0.7582, 0.7563, 0.7469], ["Y", 0.1668, 0.6905, 0.5707], ["O", 0.024, 0.0593, 0.4975], ["O", 0.1835, 0.9448, 0.7286], ["O", 0.5919, 0.9361, 0.7721], ["Zr", 0.9692, 0.9241, 0.5438], ["O", 0.3945, 0.3896, 0.9767], ["O", 0.5151, 0.2008, 0.9549], ["Zr", 0.6457, 0.8229, 0.6377], ["O", 0.3151, 0.6096, 0.8763], ["O", 0.7813, 0.3125, 0.7242], ["Y", 0.9456, 0.9111, 0.6577], ["Zr", 0.9869, 0.779, 0.8393], ["O", 0.8035, 0.9805, 0.543], ["O", 0.0216, 0.6723, 0.7727], ["Zr", 0.639, 0.6418, 0.5509], ["Zr", 0.3503, 0.2223, 0.9127], ["O", 0.9824, 0.795, 0.5928], ["O", 0.1413, 0.4549, 0.6933], ["O", 0.5199, 0.7093, 0.7837], ["O", 0.0996, 0.8878, 0.8005], ["O", 0.2113, 0.3759, 0.8219], ["Zr", 0.2572, 0.7623, 0.9202], ["O", 0.8966, 0.8826, 0.9825], ["O", 0.818, 0.7599, 0.6621], ["O", 0.2844, 0.1607, 0.9661], ["O", 0.1474, 0.2676, 0.6041], ["O", 0.5282, 0.6979, 0.5959], ["Zr", 0.899, 0.6788, 0.7196], ["Zr", 0.5732, 0.0637, 0.8176], ["O", 0.8519, 0.6546, 0.8343], ["O", 0.9024, 0.552, 0.6721], ["O", 0.6523, 0.3452, 0.9042], ["O", 0.779, 0.4253, 0.8366], ["O", 0.5437, 0.7456, 0.6796], ["O", 0.2621, 0.1159, 0.8714], ["Zr", 0.8402, 0.3684, 0.9026], ["Y", 0.8123, 0.2656, 0.7921], ["O", 0.6972, 0.2062, 0.5904], ["O", 0.2516, 0.552, 0.9462], ["O", 0.9239, 0.9746, 0.7248]]}, "definitions": "The barrier for holes is the channel's valence edge less the insulator's, and that for electrons is the insulator's conduction edge less the channel's. By our own rule, the glass's valence edge passes over one filled level for every 20 anions, which in oxides usually puts it 0.2 to 0.7 eV under the highest, and with nitrogen can put it further. Its conduction edge passes over up to as many empty levels that are spread over fewer than ten atoms.", "run_times": ["r²SCAN and HSE06 on the channel's crystal in our DFT code (8 atoms): 44 s on 16 vCPUs (Intel Xeon).", "melt, quench and vibrations of the glass with PET-MAD, 6 runs (97 atoms): 1,928 to 1,986 s each on 4 vCPUs (AMD EPYC).", "r²SCAN relaxation of the glass in our DFT code, 6 runs (97 atoms): 87 to 364 s each on 16 vCPUs (AMD EPYC, Intel Xeon).", "levels of the glass in our DFT code, once with HSE06 and twice with dielectric-dependent PBE0, 6 runs (97 atoms): 186 to 723 s each on 16 vCPUs (AMD EPYC, Intel Xeon).", "melt and quench of the insulator on the channel with PET-MAD, 10 runs (218 atoms): 545 to 1,784 s each on 16 vCPUs (AMD EPYC, Intel Xeon).", "r²SCAN relaxation of the stack in our DFT code, 10 runs (218 atoms): 170 to 434 s each on 16 vCPUs (AMD EPYC, Intel Xeon)."]}